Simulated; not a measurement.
{"formula": "Sc4PSe3", "space_group": "I4/mmm", "property": "optical response and colour of a metal", "method": {"name": "r²SCAN", "program": "dft", "known_error": "In our tests on 21 metals, its reflectance near 633 nm missed the measured one by 4 percentage points in the median, but by 19 to 28 in copper, TiN and AuAl₂, and in an earlier test by 38 in VN."}, "notes": ["The spectrum is that of independent particles, without local fields or spin–orbit coupling. The free electrons' damping isn't calculated, but taken as 0.1 eV. The transitions between bands are smeared by 0.1 eV, and their lifetimes, which would smooth peaks and dips, are left out.", "A reflectance is a flat surface's at normal incidence, and the colour is that of its mirror reflection in daylight. They and ε are means over polarisations. The film is free-standing and has that mean ε, and the sunlight is AM1.5G. The sphere is far smaller than the wavelength, and a value for a range is a mean over photon energy. The dip is the lowest clear local minimum from 390 to 750 nm, and its place is only rough.", "The lowest plasmon is taken as the first energy at which ε₁ rises through zero with an ε₂ under 2, or under 5 if that zero is sharp. The strongest peak of energy loss can lie far higher. Over 8 eV ε₁ often grazes zero, so the plasmon can be many eV wide, and another zero could have counted. Its energy hasn't been tested against measurement."], "values": {"unscreened_plasma_energy_of_free_electrons_eV": 4.6, "least_unscreened_plasma_energy_over_polarisations_eV": 2.42, "polarisation_of_plasmon_and_onset": "across c", "lowest_plasmon_eV": 18.25, "interband_onset_eV": null, "reflectance_percent": {"450 nm": 21, "550 nm": 12, "633 nm": 25, "650 nm": 30}, "permittivity_at_633_nm": {"ε1": -0.34, "ε2": 2.7}, "dip_in_reflectance": {"wavelength_nm": 550, "reflectance_percent": 12}, "interband_ε2": {"0.5 eV": 28, "0.75 eV": 32, "1 eV": 10, "1.25 eV": 4.3, "1.5 eV": 3.2, "2 eV": 2.3, "3 eV": 4.3, "5 eV": 8.6}, "plasmonic_quality_−ε1/ε2_at_633_nm": 0.13, "colour_CIELAB": {"L*": 46, "a*": 18, "b*": -12, "C*": 22}, "sunlight_absorbed_by_an_opaque_piece_percent": 48, "daylight_through_a_10_nm_film_percent": 77, "width_of_hyperbolic_range_eV": 0.05, "absorption_of_a_small_sphere_in_water_um2_per_um3": {"400 to 700 nm": 17, "700 to 1350 nm": 21}, "mean_interband_ε2_from_800_to_2500_nm": 16}, "structure": {"cell": {"a": 5.412, "c": 10.917}, "sites": [["Sc", "4c", 0, 0.5, 0], ["Sc", "4e", 0, 0, 0.2321], ["P", "2a", 0, 0, 0], ["Se", "2b", 0, 0, 0.5], ["Se", "4d", 0, 0.5, 0.25]], "relaxed_in": "r²SCAN", "starting_structure": "a calculated one from the Alexandria database"}, "ground_state": {"method": "r²SCAN", "program": "dft", "energy_above_hull_meV_per_atom": 23, "magnetic_order": "none"}, "notes_on_the_results": {"notes": ["The free electrons' plasma energy is 4.60 eV (5.4 across c and 2.4 along c). The plasmon is given for light polarised across c, where the crystal conducts best. That polarisation's ε₁ first rises through zero at 1.94 eV, but with an ε₂ of 2.1 that is too damped to count as a plasmon. With such a loss a zero counts only if its width is under a fifth of its energy, and this one's width is 0.43 eV. The lowest zero that is sharp, or has little loss, is the plasmon at 18.25 eV.", "Up to 8 eV, the mean ε₂ of the transitions between bands has local peaks of 37 at 0.6 eV and 9.0 at 5.4 eV. For light polarised across c, the ε₂ of the transitions between bands is already over 1 at 0.3 eV, the lowest energy that is looked at, so no onset is given. A clear window, in which it stays under 1 just above the plasmon, is looked for only where the plasmon lies under 5 eV.", "At 633 nm, by axis, ε is 0.22 + 2.0i across c and −1.5 + 4.0i along c. Depending on the polarisation, it reflects 18% across c and 38% along c, a contrast of 20 points.", "Between 0.5 and 5 eV, a small sphere of it in water absorbs with its most prominent peak at 1.64 eV, where its cross-section for each volume is 64 μm² per μm³ and ε is −3.4 + 2.1i for the polarisation that absorbs most. The sphere's plasmon needs ε₁ near −3.5 and a small ε₂.", "From 0.39 eV to 0.44 eV the crystal is hyperbolic: ε₁ is negative for one polarisation and positive for another, and in both larger in size than ε₂. The loss matters least at 0.40 eV, where ε is −164 + 49i across c and 43 + 39i along c. Its lower end is set by the positive ε₁, and just beyond it ε is 35 + 36i along c. Its upper end is set by the positive ε₁, and just beyond it ε is 54 + 54i along c.", "The remaining notes are on the crystal's structure and ground state.", "Another structure of this formula, one from OQMD in space group Cmmm, lies 16 meV per atom below the crystal."]}, "run_times": {"this_property": ["r²SCAN single point with independent-particle optics (8 atoms, 392 k-points, 196-point k-mesh for the optics, 118 bands, k·p interpolation between the k-points): 59 s on 4 vCPUs (Intel Xeon)."]}}